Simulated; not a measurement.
{"formula": "ScV6Ga6", "space_group": "Immm", "property": "relaxed structure and formation energy", "method": {"name": "r²SCAN", "program": "dft", "known_error": "On magnetic metals in our tests, it missed measured formation enthalpies by 0.08 eV per atom and volumes by 2% on average. Its competing phases and elements may have used any of our builds. Put on one zero, their energies agreed within 0.13 meV per atom in nine of ten, but about one magnetic run in fifty ended in another state."}, "notes": ["A learned potential took the relaxation's first steps, and DFT finished it. No distortion of lower symmetry was looked for, except any that an order of spins or orbitals brings, so the crystal may be unstable against one.", "The hull is built from a list of measured and predicted phases of these elements, in the same method. Most of those were relaxed by a learned potential and then loosely by DFT, which in a few left the potential's cell as it was.", "In our tests the cohesive energies of 22 transition metals missed by 0.4 eV per atom on average, and a compound carries its elements' errors in proportion.", "The states at the Fermi level are averaged over about 0.1 eV.", "A label such as V1 counts that element's sites, in the structure's order.", "The formation energy is relative to hcp Sc (ferromagnetic in r²SCAN, unlike the real metal; the moments lower that metal by about 40 meV per Sc atom), bcc V and α-Ga.", "Our list of phases has no other structure of this formula, so none was compared.", "r²SCAN can give a metal moments that are too large, or that the real one lacks, and can choose the wrong order."], "caution": "Some of these results are doubtful; see the notes after them.", "values": {"formation_energy_eV_per_atom": -0.282, "energy_above_hull_meV_per_atom": 122, "cohesive_energy_eV_per_atom": 4.06, "band_gap_eV": 0.0, "states_at_fermi_level_per_eV_per_atom": 0.56, "unenhanced_sommerfeld_coefficient_mJ_per_K2_per_mol_of_atoms": 1.32, "density_g_per_cm3": 6.22, "volume_Å3_per_atom": 15.8, "magnetic_order": "ferrimagnetic", "kind_of_order_is_decided_in_this_method": true, "net_moment_μB_per_formula_unit": 1.27, "dimensions_of_bonding": 3, "is_polar": false, "nearest_neighbours_Å": {"V–V": 2.57, "V–Ga": 2.63, "Sc–Ga": 2.76}, "neighbours": {"Sc": "8 Ga (2 at 2.76, 4 at 2.99 and 2 at 3.05 Å) and 12 V (4 at 3.37 and 8 at 3.41 Å)", "V1": "4 V at 2.58 Å, 6 Ga (2 at 2.63, 2 at 2.66 and 2 at 2.69 Å) and 2 Sc at 3.37 Å [distorted icosahedron]", "V2": "4 V (2 at 2.57 and 2 at 2.58 Å), 6 Ga (2 at 2.64, 2 at 2.67 and 2 at 2.70 Å) and 2 Sc at 3.41 Å [distorted icosahedron]", "Ga1": "6 V (2 at 2.69 and 4 at 2.70 Å), 3 Ga (1 at 2.87 and 2 at 2.99 Å) and 1 Sc at 3.05 Å", "Ga2": "6 V (2 at 2.66 and 4 at 2.67 Å), 3 Ga (2 at 2.99 and 1 at 3.06 Å) and 2 Sc at 2.99 Å", "Ga3": "6 V (2 at 2.63 and 4 at 2.64 Å) and 1 Sc at 2.76 Å"}, "lowest_mixture_of_other_formulas": [{"formula": "ScV2Ga4", "space_group": "I4/mmm", "share_of_atoms": 0.538, "formation_energy_eV_per_atom": -0.505, "structure_is_from": "the Materials Project"}, {"formula": "V3Ga", "space_group": "Fm-3m", "share_of_atoms": 0.308, "formation_energy_eV_per_atom": -0.278, "structure_is_from": "our own calculations"}, {"formula": "VGa", "space_group": "P4/mmm", "share_of_atoms": 0.154, "formation_energy_eV_per_atom": -0.301, "structure_is_by_analogy": true}], "energy_above_that_mixture_meV_per_atom": 122}, "structure": {"cell": {"a": 5.139, "b": 8.969, "c": 8.914}, "sites": [["Sc", "2a", 0, 0, 0], ["V", "4j", 0.5, 0, 0.2441], ["V", "8k", 0.25, 0.25, 0.25], ["Ga", "4g", 0, 0.3402, 0], ["Ga", "4h", 0, 0.3295, 0.5], ["Ga", "4i", 0, 0, 0.3093]], "relaxed_in": "r²SCAN", "before_relaxation": {"source": "a calculated one from the Open Quantum Materials Database", "space_group": "Immm", "cell": {"a": 5.103, "b": 8.836, "c": 8.96}, "sites": [["Sc", "2a", 0, 0, 0], ["V", "4j", 0.5, 0, 0.2431], ["V", "8k", 0.25, 0.25, 0.25], ["Ga", "4g", 0, 0.3388, 0], ["Ga", "4h", 0, 0.3261, 0.5], ["Ga", "4i", 0, 0, 0.3128]]}}, "notes_on_the_results": {"notes": ["In its magnetic order, a distortion strains the crystal by up to 0.9% and shifts atoms by up to 0.05 Å, which is averaged out in the structure that is given."]}, "run_times": {"relaxation_and_ground_state": ["The learned potential PET-OMat, first guess at the structure, which DFT may not use (13 atoms): 10 s on 4 vCPUs (AMD EPYC).", "r²SCAN single point, 2 runs (13 atoms): 15 s (256 k-points, light settings) and 29 s (45 k-points, spin-polarised) on 4 vCPUs (Intel Xeon).", "r²SCAN single point, 17 runs: from 10 s (13 atoms, 256 k-points, light settings) to 2.9 min (26 atoms, 250 k-points, spin-polarised) on 16 vCPUs (Intel Xeon), summing to 13 min.", "r²SCAN relaxation, 2 runs (13 atoms, 180 k-points, spin-polarised, 6 steps): 3.8 to 13 min each on 16 vCPUs (Intel Xeon).", "r²SCAN relaxation, 4 runs (spin-polarised): from 35 s (13 atoms, 180 k-points, 4 steps) to 3.4 min (26 atoms, 90 k-points, 6 steps) on 16 vCPUs (Intel Xeon), summing to 6.1 min.", "r²SCAN single point, 2 runs (13 atoms, 256 k-points, spin-polarised, light settings): 2.5 to 8.0 min each on 16 vCPUs (Intel Xeon).", "r²SCAN single point (13 atoms, 45 k-points, spin-polarised): 61 s on 4 vCPUs (Intel Xeon).", "r²SCAN relaxation, with its SCF unconverged (13 atoms, 180 k-points, spin-polarised): 1.8 min on 16 vCPUs (Intel Xeon).", "r²SCAN single point with band energies (13 atoms, 500 k-points, bands at 320 k-points, spin-polarised): 59 s on 16 vCPUs (Intel Xeon).", "Together these used 13 vCPU-hours."]}}